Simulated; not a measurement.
{"formula": "Sc4WRu5", "space_group": "P4/mmm", "property": "Bader charges", "method": {"name": "r²SCAN, with Bader's analysis of the density", "program": "our DFT code", "known_error": "In our tests on over 100 crystals, our DFT code's and VASP's mean charges of an element differed by 0.01 e in the median, and by about 0.3 e at most, in perchlorates, where our DFT code's match a calculation with all the electrons."}, "notes": ["Sites are numbered by element in the order of the structure's list, and are given only where an element's atoms differ by 0.05 e or more.", "A Bader charge is not an oxidation state: in a salt it's usually smaller, and in an alloy it also counts how the atoms share the space.", "Our own script averages the atoms' charges, and gives any maximum of the density on a bond between two like atoms of a non-metal or metalloid to those atoms.", "Electrons between the atoms, as in an electride, count as an atom's unless the density has a maximum there.", "The values leave out spin–orbit coupling."], "values": {"mean_charges_e": {"Sc": 1.49, "W": 0.77, "Ru": -1.34}, "charges_of_unlike_sites_e": {"Ru1": -1.51, "Ru2": -1.07, "Ru3": -1.53}, "mean_basin_volumes_Å3": {"Sc": 9.9, "W": 14.6, "Ru": 21.1}}, "structure": {"cell": {"a": 3.155, "c": 16.071}, "sites": [["Sc", "2g", 0, 0, 0.2033], ["Sc", "2g", 0, 0, 0.4005], ["W", "1a", 0, 0, 0], ["Ru", "1d", 0.5, 0.5, 0.5], ["Ru", "2h", 0.5, 0.5, 0.0912], ["Ru", "2h", 0.5, 0.5, 0.297]], "relaxed_in": "r²SCAN", "starting_structure": "a calculated one from the Alexandria database"}, "ground_state": {"method": "r²SCAN", "program": "our DFT code", "energy_above_hull_meV_per_atom": 70, "magnetic_order": "none"}, "run_times": {"this_property": ["Our DFT code, r²SCAN single point with Bader charges (10 atoms, 512 k-points): 38 s on 4 vCPUs (AMD EPYC)."]}}